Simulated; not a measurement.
{"formula": "LiAc2RuO6", "space_group": "C2/m", "property": "refractive index and optical absorption", "method": {"name": "r²SCAN by independent particles, moved to HSE06's gap, without excitons, local fields, phonons or spin–orbit coupling", "program": "dft", "known_error": "We have no test on magnets, and in our tests on 54 other crystals with direct gaps over 1.2 eV, it missed the refractive index measured below the gap by 3% on average."}, "notes": ["In a magnet one shift for all transitions is crude, and those within an ion's own shell, which colour many such crystals, are missing.", "Spin–orbit coupling, which is left out, may change the gap and this spectrum.", "The onsets share the error of HSE06's gap. In our one test on a magnet of a 4d or 5d metal HSE06's gap was about 2 eV wider than the measured one, and in 44 magnetic insulators of 3d metals it missed by 0.7 eV on average.", "The remaining notes are on the crystal's structure and ground state.", "The magnetic orders were compared without spin–orbit coupling, which is strong on Ru, and can change which is lowest.", "r²SCAN can choose the wrong magnetic order, or give one to a crystal that really has none."], "caution": "The crystal's structure or ground state is in some doubt; see the notes after the results.", "structure": {"cell": {"a": 9.756, "b": 5.602, "c": 5.689, "beta": 125.55}, "sites": [["Li", "2a", 0, 0, 0], ["Ac", "4i", 0.2506, 0, 0.7481], ["Ru", "2d", 0, 0.5, 0.5], ["O", "4i", 0.2582, 0, 0.201], ["O", "8j", 0.0303, 0.2565, 0.2896]], "relaxed_in": "r²SCAN", "starting_structure": "a calculated one from the Alexandria database"}, "values": {"refractive_index_at_long_wavelengths": 2.3, "electronic_permittivity": 5.28, "refractive_index_at_589_nm": 2.43, "refractive_index_at_589_nm_by_polarisation": {"nearly perpendicular to the bc plane": 2.41, "at 45° from b": 2.42, "at 45° from c": 2.46}, "birefringence_at_long_wavelengths": 0.033, "birefringence_at_589_nm": 0.056, "abbe_number": null, "onset_of_direct_absorption_at_1_per_μm_eV": 2.84, "onset_above_band_gap_eV": 0.29, "onset_of_direct_absorption_at_10_per_μm_eV": 3.07, "direct_absorption_at_589_nm_per_μm": 0, "efficiency_of_an_ideal_solar_cell_0.5_μm_thick_by_direct_absorption_percent": 6.5}, "ground_state": {"method": "r²SCAN", "program": "dft", "energy_above_hull_meV_per_atom": 0, "magnetic_order": "antiferromagnetic"}, "notes_on_the_results": {"notes": ["Every transition is moved up by 1.28 eV, which makes the least direct gap 2.59 eV, as in HSE06. The band gap in HSE06 is 2.55 eV, and without phonons nothing is absorbed between the two.", "The transition across r²SCAN's least direct gap is weak: its Kane energy 2|p|²/m is 0.02 eV, as a mean over polarisations. That is summed over the 2 transitions within about 0.03 eV of the lowest. The first transition at that point whose mean Kane energy is 1 eV or more lies 2.10 eV higher.", "Some polarisation reaches 1 per μm at 2.79 eV, and at 2.92 eV all of them do, a spread of 0.13 eV. The first polarisation lies at 61° from c and the last at 33° from a, 86° apart.", "Up to 10 eV, the mean ε₂, smoothed by 0.1 eV, has peaks of 4.2 at 3.2 eV, 3.5 at 4.0 eV, 4.5 at 4.8 eV and 5.0 at 7.7 eV.", "The mean index rises by 0.1521 from 656 to 486 nm, for an Abbe number of 9.4, which doesn't count, since the crystal absorbs at or near those wavelengths.", "Sunlight (AM1.5G) offers 5.6 mA/cm² above the band gap of 2.55 eV, of which a film 500 nm thick on a mirror, with no reflection at its front, absorbs 3.2. With only the radiative loss of a perfect absorber with that gap, a film's efficiency would be 6.5%.", "The remaining notes are on the crystal's structure and ground state.", "Without a U, the gap in r²SCAN of a compound with moments on an open d shell can be several times too narrow."]}, "run_times": {"this_property": ["HSE06 single point with band energies (20 atoms, 36 k-points, bands at 8 k-points, spin-polarised): 62 s on 32 vCPUs (Intel Xeon).", "r²SCAN single point with independent-particle optics, 2 runs (20 atoms, 150 k-points, spin-polarised): 27 s (1 k-point for the optics, 84 empty bands) and 14 min (115 empty bands, k·p interpolation between the k-points) on 16 vCPUs (AMD EPYC).", "Together these used 4.4 vCPU-hours."]}}